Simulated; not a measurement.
{"formula": "Ba2AgO2Cl", "space_group": "R-3m", "property": "electric field gradients and quadrupole couplings", "method": {"name": "r²SCAN+rVV10", "program": "dft", "known_error": "In our tests on 74 crystals, 83 quadrupole couplings of various elements lay typically 10% from the measured ones, and within 25% four times in five, though small ones can be far off."}, "notes": ["The gradients are for atoms at rest. Vzz is the tensor's principal value of largest size. A coupling is the size of eQVzz/h, for the isotope's tabulated quadrupole moment Q (Stone, IAEA, INDC(NDS)-0833, 2021).", "The remaining notes are on the crystal's structure and ground state.", "r²SCAN+rVV10 puts Cu's and Ag's filled d levels too high, so such a compound's gap is typically 0.8 to 1.5 eV too narrow, and can close."], "structure": {"cell": {"a": 4.23, "c": 29.702}, "sites": [["Ag", "3a", 0, 0, 0], ["Ba", "6c", 0, 0, 0.2416], ["O", "6c", 0, 0, 0.068], ["Cl", "3b", 0, 0, 0.5]], "relaxed_in": "r²SCAN+rVV10", "starting_structure": "a calculated one, made by putting other elements into a structure from the Materials Project or the Crystallography Open Database and relaxing it with the learned potential PET-OMat"}, "values": {"sites": {"Ag": {"Vzz_1e21_V_per_m2": -24.4, "asymmetry": 0.0}, "Ba": {"Vzz_1e21_V_per_m2": 15.9, "asymmetry": 0.0, "isotope": "137Ba", "quadrupole_coupling_size_MHz": 90.9, "highest_NQR_line_MHz": 45.4}, "O": {"Vzz_1e21_V_per_m2": 8.56, "asymmetry": 0.0, "isotope": "17O", "quadrupole_coupling_size_MHz": 5.3, "highest_NQR_line_MHz": 1.59}, "Cl": {"Vzz_1e21_V_per_m2": 0.075, "asymmetry": 0.0, "Vzz_axis": "along c", "isotope": "35Cl", "quadrupole_coupling_size_MHz": 0.149, "highest_NQR_line_MHz": 0.074}}}, "ground_state": {"method": "r²SCAN+rVV10", "program": "dft", "energy_above_hull_meV_per_atom": 21, "magnetic_order": "none"}, "notes_on_the_results": {"notes": ["By Löwdin's projections, Cl's p orbital along the axis of Vzz holds 1.81 electrons, and the two across it 1.83 each on average. These counts move charge from anions to cations, so they compare only between sites with like neighbours, and to about 0.03 electron. In our tests an imbalance of under 0.2 electron followed the gradient poorly."]}, "run_times": {"this_property": ["r²SCAN+rVV10 single point with electric field gradients (6 atoms, 338 k-points): 16 s on 4 vCPUs (Intel Xeon).", "r²SCAN+rVV10 single point (6 atoms, 338 k-points): 24 s on 4 vCPUs (Intel Xeon).", "Together these used 2.7 vCPU-minutes."]}}